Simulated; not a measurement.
{"material": "ZrO2 with Al on 6.25% of the cation sites and compensating vacancies on 1.56% of the O sites, as a (001) film at -3% biaxial strain", "series": ["Fluorite oxides with 2 Al on cation sites and 1 anion vacancy, in a cell of 32 formula units, as a (001) film at -3% strain: the host changes", "ZrO2 with 2 Al on cation sites and 1 anion vacancy, in a cell of 32 formula units, as a (001) film: the strain changes", "ZrO2 with 2 X on cation sites and 1 anion vacancy, in a cell of 32 formula units, as a (001) film at -3% strain: the element X changes"], "method": "Plane-wave PAW DFT in our DFT code, with static nuclei, in a neutral periodic cell of 32 formula units, Zr30Al2O63. Structures were searched with the learned potential PET-MAD, which also proposed the steps, and relaxed on r²SCAN+rVV10's forces at the k-point (¼, ¼, ¼). Values in r²SCAN, PBEsol and LDA are each relaxed again in that functional, on its own lattice, and HSE06's are single points on the r²SCAN+rVV10 structures. Energies, gaps and charges are taken on four k-points that include Γ, after a search for lower electronic states, which also tries spin in the main method, and in the others if the gap is narrow. A gap is between the last filled and the first empty level there, a defect's included. The smooth cutoff is centred at 570 eV, or 510 eV in HSE06. The film is a bulk cell with no surfaces, whose plane is held at this strain from the same composition's stress-free polar phase (positive is tensile). It can stretch and shear out of that plane. The polar phase's long axis is a, its polar and spacer layers alternate along b, and its polar axis is c. Space groups are those of the pure oxides. Each phase was tested for a plateau by relaxing its atoms further, towards 0.001 eV/Å, and then its cell if they moved, and any fall of over 0.5 meV per formula unit was kept. The cations are in one fixed quasi-random arrangement. Coordinations are Hoppe's effective ones, with their weighted bond lengths. PET-MAD tried each compensating vacancy or guest anion on each site in turn, separately in each stress-free phase. The search for the tetragonal phase leans against forms in which Hf and Zr lose their eighth bond, and of two searches for a sevenfold phase, one that keeps it whole is preferred to one that half collapses. Each rival phase is clamped to the same plane, in the lowest of the orientations that fit it best. The polar phase has the film's named orientation, and is listed again in its own lowest one, which is the fair match for its rivals. Lattices are in the first one's axes. The orientations that are tried follow the pure phase's shape and symmetry, so with dopants or vacancies an untried one can lie lower. The other methods keep the main one's orientations, which needn't be their lowest, as the functionals differ in how far they favour a denser one. A phase that wasn't found may last in an orientation that fits less well. Two cells' levels are lined up by the mean electrostatic potential at their O atoms. There is no vibrational, surface or interface energy.", "known_errors": ["The checks against measurements give mean differences, for r²SCAN+rVV10 unless another method is named. Our marks were set beforehand. A value's is in brackets, and changes between compositions or stresses have to be within 50% of their size, with 80% going the right way.", "The polar phase's lattice constants, against measured ones of HfO2 with Ce, Y or Zr and of ZrO2: 0.6% off on 16 values (mark 1%). This met our marks.", "The HSE06 gap, against a film of Hf0.5Zr0.5O2: 6% too high on 1 value (mark 10%). This met our marks.", "The tetragonal phase's energy over the monoclinic's at 0 K, against the heats of that change in hot HfO2 and ZrO2: 28% too high on 2 values (mark 30%); the change is 98% off. This missed our marks.", "Whether the dopants with which one lab found a high remanent polarisation (Y, La, Sr, Ba, Nd, Sm and Er) favour polar over monoclinic HfO2, at 6.25%, more than those with a low one (Al, Ga, In, Mg, Co and Ni): 42 of 42 pairs go the right way. This met our marks. The order within either group wasn't tested.", "Which way HfO2's phases move with more Y, Sr, Ba, Mg or Ce, against experiment: 5 of 6 go the right way. This met our marks. The wrong one is Mg's.", "Other dopants weren't checked, nor the effects of vacancies or strain.", "VASP's r²SCAN+rVV10 differs by 6% on 23 energies (of 36 meV per formula unit on average).", "In undoped crystals, on 33 energies (of 47 meV per formula unit on average), the differences from the RPA are 6% for r²SCAN+rVV10, 33% for r²SCAN, 13% for PBEsol, 35% for LDA and 50% for HSE06.", "A doped cell's stress-free phases are searched twice, the second time harder. So a lower form may remain.", "Another quasi-random arrangement of the dopants changed 84 energies between phases by 24% on average, and 28 meV per formula unit at most."], "energy_over_the_polar_phase_meV_per_formula_unit": {"monoclinic (P2₁/c)": {"r²SCAN+rVV10": -21.4, "r²SCAN": -37.0, "PBEsol": -35.6, "LDA": -19.2, "HSE06": -46.4, "methods_agree_on_the_sign": "yes"}, "antipolar orthorhombic (Pbca)": {"r²SCAN+rVV10": -57.1, "r²SCAN": -49.7, "PBEsol": -55.5, "LDA": -61.1, "HSE06": -46.4, "methods_agree_on_the_sign": "yes"}, "tetragonal (P4₂/nmc)": {"r²SCAN+rVV10": -37.8, "r²SCAN": -34.7, "PBEsol": -34.4, "LDA": -49.7, "HSE06": -34.9, "methods_agree_on_the_sign": "yes"}, "best-oriented polar": {"r²SCAN+rVV10": -54.1, "r²SCAN": -52.1, "PBEsol": -52.4, "LDA": -55.4, "HSE06": -52.5, "methods_agree_on_the_sign": "yes"}}, "lowest_of_these": {"r²SCAN+rVV10": "antipolar", "r²SCAN": "best-oriented polar", "PBEsol": "antipolar", "LDA": "antipolar", "HSE06": "best-oriented polar"}, "changes": {"from": "ZrO2 with Al on 6.25% of the cation sites and compensating vacancies on 1.56% of the O sites, as a (001) film at 0% biaxial strain", "the monoclinic (P2₁/c) phase's energy over that of the polar phase in the film's named orientation, in meV per formula unit": {"r²SCAN+rVV10": -3.2, "r²SCAN": -6.0, "PBEsol": 0.9, "LDA": 4.6, "HSE06": -2.9, "methods_agree_on_the_sign": "no"}, "the antipolar orthorhombic (Pbca) phase's energy over that of the polar phase in the film's named orientation, in meV per formula unit": {"r²SCAN+rVV10": -66.2, "r²SCAN": -64.4, "PBEsol": -63.9, "LDA": -67.2, "HSE06": -63.6, "methods_agree_on_the_sign": "yes"}, "the tetragonal (P4₂/nmc) phase's energy over that of the polar phase in the film's named orientation, in meV per formula unit": {"r²SCAN+rVV10": -37.3, "r²SCAN": -35.8, "PBEsol": -36.3, "LDA": -42.8, "HSE06": -37.7, "methods_agree_on_the_sign": "yes"}, "the best-oriented polar phase's energy over that of the polar phase in the film's named orientation, in meV per formula unit": {"r²SCAN+rVV10": -54.1, "r²SCAN": -52.1, "PBEsol": -52.4, "LDA": -55.4, "HSE06": -52.5, "methods_agree_on_the_sign": "yes"}, "the polar phase's gap, in eV": {"r²SCAN+rVV10": 0.03, "r²SCAN": 0.03, "PBEsol": 0.02, "LDA": -0.02, "HSE06": 0.05, "methods_agree_on_the_sign": "too close to tell"}, "the polar phase's last filled and first empty levels, in eV": {"HSE06": [0.14, 0.19]}}, "phases": {"polar orthorhombic (Pca2₁)": {"search": "PET-MAD relaxed 17 starts, of which 17 kept this phase, and r²SCAN+rVV10 refined 1.", "r²SCAN+rVV10": {"a_b_c_A": [5.099, 4.892, 5.166], "angles_deg": [90.5, 90.7, 90.0], "volume_per_cation_site_A3": 32.22, "by_element": {"Al": {"coordination": 5.3, "bond_A": 1.904, "bader_charge_e": 2.6}, "Zr": {"coordination": 6.7, "bond_A": 2.12, "bader_charge_e": 2.68}, "O": {"coordination": 3.3, "bond_A": 2.102, "bader_charge_e": -1.36}}, "mean_anion_shifts_from_fluorite_A": {"tetragonal_along_a": 0.323, "polar_along_c": 0.253, "antipolar_along_c": 0.256}, "mean_stress_in_the_plane_GPa": -13.9, "rms_shift_from_the_pure_phase_A": 0.17}, "r²SCAN": {"a_b_c_A": [5.118, 4.903, 5.176], "angles_deg": [90.5, 90.6, 90.0]}, "PBEsol": {"a_b_c_A": [5.083, 4.882, 5.158], "angles_deg": [90.5, 90.7, 90.0]}, "LDA": {"a_b_c_A": [5.034, 4.85, 5.124], "angles_deg": [90.6, 90.7, 90.0]}, "gap_eV": {"r²SCAN+rVV10": 4.07, "r²SCAN": 4.09, "PBEsol": 3.6, "LDA": 3.58, "HSE06": 5.2}, "lowest_sites_found": [{"what": "anion vacancy", "bonded_sites": ["Al", "Zr", "Zr"], "nearest_dopant_A": 2.1}]}, "monoclinic (P2₁/c)": {"search": "PET-MAD relaxed 20 starts, of which 20 kept this phase, and r²SCAN+rVV10 refined 4.", "r²SCAN+rVV10": {"a_b_c_A": [5.099, 4.892, 5.416], "angles_deg": [97.3, 90.2, 90.0], "volume_per_cation_site_A3": 33.5, "by_element": {"Al": {"coordination": 5.3, "bond_A": 1.909, "bader_charge_e": 2.59}, "Zr": {"coordination": 6.4, "bond_A": 2.109, "bader_charge_e": 2.67}, "O": {"coordination": 3.3, "bond_A": 2.095, "bader_charge_e": -1.35}}, "mean_stress_in_the_plane_GPa": -12.1}, "r²SCAN": {"a_b_c_A": [5.118, 4.903, 5.439], "angles_deg": [97.4, 90.2, 90.0]}, "PBEsol": {"a_b_c_A": [5.083, 4.882, 5.411], "angles_deg": [97.6, 90.2, 90.0]}, "LDA": {"a_b_c_A": [5.034, 4.85, 5.364], "angles_deg": [97.6, 90.2, 90.0]}, "gap_eV": {"r²SCAN+rVV10": 4.02, "r²SCAN": 4.06, "PBEsol": 3.47, "LDA": 3.45, "HSE06": 5.12}, "last_filled_and_first_empty_levels'_shifts_from_the_polar_phase_eV": {"HSE06": [-0.06, -0.15]}, "lowest_sites_found": [{"what": "anion vacancy", "bonded_sites": ["Al", "Zr", "Zr"], "nearest_dopant_A": 2.0}]}, "antipolar orthorhombic (Pbca)": {"search": "PET-MAD relaxed 17 starts, of which 17 kept this phase, and r²SCAN+rVV10 refined 1.", "r²SCAN+rVV10": {"a_b_c_A": [5.099, 4.892, 5.277], "angles_deg": [89.5, 90.0, 90.0], "volume_per_cation_site_A3": 32.91, "by_element": {"Al": {"coordination": 4.9, "bond_A": 1.908, "bader_charge_e": 2.59}, "Zr": {"coordination": 6.7, "bond_A": 2.137, "bader_charge_e": 2.68}, "O": {"coordination": 3.3, "bond_A": 2.118, "bader_charge_e": -1.36}}, "mean_stress_in_the_plane_GPa": -3.5}, "r²SCAN": {"a_b_c_A": [5.118, 4.903, 5.285], "angles_deg": [89.5, 90.1, 90.0]}, "PBEsol": {"a_b_c_A": [5.083, 4.882, 5.267], "angles_deg": [89.5, 89.9, 90.0]}, "LDA": {"a_b_c_A": [5.034, 4.85, 5.231], "angles_deg": [89.4, 89.8, 90.0]}, "gap_eV": {"r²SCAN+rVV10": 4.07, "r²SCAN": 4.11, "PBEsol": 3.54, "LDA": 3.49, "HSE06": 5.2}, "last_filled_and_first_empty_levels'_shifts_from_the_polar_phase_eV": {"HSE06": [-0.12, -0.13]}, "lowest_sites_found": [{"what": "anion vacancy", "bonded_sites": ["Al", "Zr", "Zr"], "nearest_dopant_A": 2.1}]}, "tetragonal (P4₂/nmc)": {"search": "PET-MAD relaxed 17 starts, of which 17 kept this phase, and r²SCAN+rVV10 refined 1.", "r²SCAN+rVV10": {"a_b_c_A": [5.099, 4.892, 5.247], "angles_deg": [88.7, 89.4, 90.0], "volume_per_cation_site_A3": 32.72, "by_element": {"Al": {"coordination": 4.0, "bond_A": 1.803, "bader_charge_e": 2.59}, "Zr": {"coordination": 6.4, "bond_A": 2.127, "bader_charge_e": 2.69}, "O": {"coordination": 3.1, "bond_A": 2.099, "bader_charge_e": -1.36}}, "mean_stress_in_the_plane_GPa": -7.8, "rms_shift_from_the_pure_phase_A": 0.17, "share_of_Hf_and_Zr_with_eight_bonds_of_those_that_vacancies_allow": 0.91}, "r²SCAN": {"a_b_c_A": [5.118, 4.903, 5.279], "angles_deg": [87.9, 89.4, 90.0]}, "PBEsol": {"a_b_c_A": [5.083, 4.882, 5.226], "angles_deg": [88.7, 89.4, 90.0]}, "LDA": {"a_b_c_A": [5.034, 4.85, 5.157], "angles_deg": [89.1, 89.4, 90.0]}, "gap_eV": {"r²SCAN+rVV10": 4.23, "r²SCAN": 4.23, "PBEsol": 3.8, "LDA": 3.84, "HSE06": 5.35}, "last_filled_and_first_empty_levels'_shifts_from_the_polar_phase_eV": {"HSE06": [-0.23, -0.09]}, "lowest_sites_found": [{"what": "anion vacancy", "bonded_sites": ["Al", "Zr", "Zr", "Zr"], "nearest_dopant_A": 2.3}]}, "best-oriented polar": {"search": "PET-MAD relaxed 18 starts, of which 18 kept this phase, and r²SCAN+rVV10 refined 2.", "r²SCAN+rVV10": {"a_b_c_A": [5.099, 4.892, 5.313], "angles_deg": [89.9, 90.3, 90.0], "volume_per_cation_site_A3": 33.14, "by_element": {"Al": {"coordination": 5.0, "bond_A": 1.895, "bader_charge_e": 2.59}, "Zr": {"coordination": 6.5, "bond_A": 2.129, "bader_charge_e": 2.68}, "O": {"coordination": 3.3, "bond_A": 2.111, "bader_charge_e": -1.36}}, "mean_stress_in_the_plane_GPa": -4.7}, "r²SCAN": {"a_b_c_A": [5.118, 4.903, 5.332], "angles_deg": [89.9, 90.2, 90.0]}, "PBEsol": {"a_b_c_A": [5.083, 4.882, 5.299], "angles_deg": [89.9, 90.3, 90.0]}, "LDA": {"a_b_c_A": [5.034, 4.85, 5.251], "angles_deg": [89.9, 90.5, 90.0]}, "gap_eV": {"r²SCAN+rVV10": 4.03, "r²SCAN": 4.06, "PBEsol": 3.57, "LDA": 3.58, "HSE06": 5.14}, "last_filled_and_first_empty_levels'_shifts_from_the_polar_phase_eV": {"HSE06": [-0.18, -0.24]}}, "non-polar orthorhombic (Pbcn)": {"not_found": "It wasn't found without stress, so it wasn't tried as a film."}}, "r²SCAN+rVV10_structure_of_the_polar_phase": {"cell_A": [[10.198, 0.0, 0.0], [0.0, 9.785, 0.0], [-0.118, -0.089, 10.332]], "fractional_positions": {"Al": "0.9986 0.0095 0.0041; 0.2162 0.4932 0.2694", "Zr": "0.0157 0.0072 0.5033; 0.9853 0.2379 0.2500; 0.9890 0.2336 0.7609; 0.0221 0.5100 0.0076; 0.0128 0.5045 0.5018; 0.0025 0.7503 0.2512; 0.9827 0.7440 0.7502; 0.2319 0.0115 0.2413; 0.2473 0.0055 0.7482; 0.2599 0.2479 0.0098; 0.2653 0.2388 0.5007; 0.2323 0.5117 0.7467; 0.2663 0.7350 0.0150; 0.2628 0.7303 0.4843; 0.5089 0.0132 0.9960; 0.5148 0.0076 0.4959; 0.4812 0.2512 0.2498; 0.4838 0.2470 0.7511; 0.5226 0.5137 0.9945; 0.5144 0.5093 0.4925; 0.4898 0.7388 0.2464; 0.4784 0.7397 0.7408; 0.7329 0.0119 0.2448; 0.7330 0.0094 0.7503; 0.7659 0.2398 0.9994; 0.7659 0.2385 0.5013; 0.7423 0.5108 0.2483; 0.7356 0.5112 0.7479; 0.7747 0.7480 0.0002; 0.7651 0.7390 0.4964", "O": "0.1275 0.1481 0.1303; 0.1185 0.1380 0.3798; 0.1364 0.1453 0.6331; 0.1131 0.0948 0.8909; 0.0672 0.4092 0.1886; 0.1850 0.4058 0.4300; 0.0631 0.4085 0.6838; 0.1819 0.4073 0.9194; 0.1529 0.6267 0.1400; 0.1156 0.6281 0.3731; 0.1297 0.6468 0.6238; 0.1212 0.6601 0.8834; 0.0892 0.8923 0.1189; 0.1646 0.8869 0.3895; 0.0745 0.9074 0.6783; 0.3801 0.1117 0.1251; 0.3658 0.0979 0.3745; 0.3837 0.1031 0.6271; 0.3602 0.1219 0.8755; 0.3121 0.3564 0.1874; 0.4380 0.3309 0.4368; 0.3158 0.3420 0.6791; 0.4351 0.3436 0.9359; 0.3998 0.6216 0.1086; 0.3606 0.5916 0.3556; 0.3781 0.6009 0.6155; 0.3701 0.6089 0.8697; 0.3298 0.8498 0.1725; 0.4304 0.8328 0.4244; 0.3159 0.8408 0.6555; 0.3786 0.8714 0.9014; 0.6283 0.1494 0.1223; 0.6179 0.1466 0.3726; 0.6313 0.1463 0.6247; 0.6132 0.1460 0.8752; 0.5681 0.4171 0.1813; 0.6879 0.4121 0.4328; 0.5654 0.4158 0.6803; 0.6917 0.4137 0.9279; 0.6466 0.6475 0.1237; 0.6195 0.6433 0.3719; 0.6279 0.6489 0.6208; 0.6193 0.6541 0.8716; 0.5713 0.9075 0.1667; 0.6798 0.9078 0.4228; 0.5636 0.9111 0.6778; 0.6698 0.9074 0.9268; 0.8862 0.0942 0.1184; 0.8684 0.0980 0.3754; 0.8845 0.1010 0.6271; 0.8622 0.1069 0.8760; 0.8159 0.3336 0.1820; 0.9352 0.3321 0.4332; 0.8183 0.3345 0.6879; 0.9438 0.3334 0.9410; 0.8951 0.6106 0.1278; 0.8714 0.6042 0.3752; 0.8789 0.6021 0.6259; 0.8731 0.6065 0.8784; 0.8296 0.8429 0.1843; 0.9341 0.8366 0.4331; 0.8157 0.8399 0.6762; 0.9333 0.8590 0.9215"}}, "run_times": ["one phase's search with PET-MAD, and its r²SCAN+rVV10 relaxations in our DFT code, 10 runs (95 atoms): 533 to 2,902 s each on 4 vCPUs (AMD EPYC).", "tighter r²SCAN+rVV10 relaxations of the phases in our DFT code, 6 runs (95 atoms): 43 to 79 s each on 8 vCPUs (AMD EPYC, Intel Xeon).", "one phase's r²SCAN+rVV10 relaxations in our DFT code as a clamped film, with starts and steps from PET-MAD, 5 runs (95 atoms): 185 to 325 s each on 8 vCPUs (AMD EPYC, Intel Xeon).", "r²SCAN+rVV10 single points in our DFT code, with a search for lower electronic states and Bader charges (95 atoms): 2,830 s on 8 vCPUs (Intel Xeon).", "the phases, bands and saddle relaxed again in r²SCAN, in our DFT code, with steps from PET-MAD (95 atoms): 1,309 s on 8 vCPUs (AMD EPYC).", "tighter r²SCAN relaxations of the phases in our DFT code (95 atoms): 169 s on 8 vCPUs (AMD EPYC).", "r²SCAN single points in our DFT code, with a search for lower electronic states (95 atoms): 543 s on 8 vCPUs (Intel Xeon).", "the phases, bands and saddle relaxed again in PBEsol, in our DFT code, with steps from PET-MAD (95 atoms): 1,126 s on 8 vCPUs (Intel Xeon).", "tighter PBEsol relaxations of the phases in our DFT code (95 atoms): 289 s on 8 vCPUs (Intel Xeon).", "PBEsol single points in our DFT code, with a search for lower electronic states (95 atoms): 280 s on 8 vCPUs (Intel Xeon).", "the phases, bands and saddle relaxed again in LDA, in our DFT code, with steps from PET-MAD (95 atoms): 2,318 s on 8 vCPUs (Intel Xeon).", "tighter LDA relaxations of the phases in our DFT code (95 atoms): 105 s on 8 vCPUs (AMD EPYC).", "LDA single points in our DFT code, with a search for lower electronic states (95 atoms): 135 s on 8 vCPUs (AMD EPYC).", "HSE06 single points in our DFT code, with a search for lower electronic states (95 atoms): 51 s on one H100."]}